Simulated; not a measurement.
{"formula": "YSb3Te6", "space_group": "P2_1/m", "property": "electric field gradients and quadrupole couplings", "method": {"name": "r²SCAN+rVV10", "program": "dft", "known_error": "In our tests on 74 crystals, 83 quadrupole couplings of various elements lay typically 10% from the measured ones, and within 25% four times in five, though small ones can be far off."}, "notes": ["The gradients are for atoms at rest. Vzz is the tensor's principal value of largest size. A coupling is the size of eQVzz/h, for the isotope's tabulated quadrupole moment Q (Stone, IAEA, INDC(NDS)-0833, 2021). A site's number counts its element's sites in the structure's order.", "Spin–orbit coupling is left out, which can move the gradients at and beside Sb and Te. In our tests it moved some heavy elements' by next to nothing, and Bi's in Bi₂Se₃ by over half.", "The remaining notes are on the crystal's structure and ground state.", "Without spin–orbit coupling, a narrow gap in r²SCAN+rVV10 of a compound of Sb, Te, Hg or Tl can be too wide as well as too narrow.", "With spin–orbit coupling a gap in r²SCAN+rVV10 is usually too narrow, so it needn't be nearer the real one than the gap without."], "caution": "The crystal's structure or ground state is in some doubt; see the notes after the results.", "values": {"sites": {"Y": {"Vzz_1e21_V_per_m2": -1.66, "asymmetry": 0.26}, "Sb1": {"Vzz_1e21_V_per_m2": -3.16, "asymmetry": 0.22, "Vzz_axis": "at 68° to its shortest bond (to Te)", "isotope": "121Sb", "quadrupole_coupling_size_MHz": 41.5, "highest_NQR_line_MHz": 12.3}, "Sb2": {"Vzz_1e21_V_per_m2": -5.84, "asymmetry": 0.22, "Vzz_axis": "at 46° to its shortest bond (to Te)", "isotope": "121Sb", "quadrupole_coupling_size_MHz": 76.7, "highest_NQR_line_MHz": 22.8}, "Sb3": {"Vzz_1e21_V_per_m2": -11.9, "asymmetry": 0.28, "Vzz_axis": "along a", "isotope": "121Sb", "quadrupole_coupling_size_MHz": 156, "highest_NQR_line_MHz": 46.0}, "Te1": {"Vzz_1e21_V_per_m2": -6.7, "asymmetry": 0.76}, "Te2": {"Vzz_1e21_V_per_m2": -46.1, "asymmetry": 0.17}, "Te3": {"Vzz_1e21_V_per_m2": -28.3, "asymmetry": 0.16}, "Te4": {"Vzz_1e21_V_per_m2": 32.0, "asymmetry": 0.5}, "Te5": {"Vzz_1e21_V_per_m2": 36.5, "asymmetry": 0.41}, "Te6": {"Vzz_1e21_V_per_m2": 12.7, "asymmetry": 0.74}}}, "structure": {"cell": {"a": 12.932, "b": 4.229, "c": 12.899, "beta": 109.24}, "sites": [["Y", "2e", 0.1919, 0.25, 0.0413], ["Sb", "2e", 0.343, 0.25, 0.4481], ["Sb", "2e", 0.6037, 0.25, 0.1428], ["Sb", "2e", 0.9577, 0.25, 0.6964], ["Te", "2e", 0.1258, 0.25, 0.4742], ["Te", "2e", 0.2359, 0.25, 0.8026], ["Te", "2e", 0.5715, 0.25, 0.3904], ["Te", "2e", 0.6109, 0.25, 0.9227], ["Te", "2e", 0.7641, 0.25, 0.7572], ["Te", "2e", 0.9713, 0.25, 0.1053]], "relaxed_in": "r²SCAN+rVV10", "starting_structure": "a calculated one from the Alexandria database"}, "ground_state": {"method": "r²SCAN+rVV10", "program": "dft", "energy_above_hull_meV_per_atom": 33, "magnetic_order": "none"}, "notes_on_the_results": {"notes": ["By Löwdin's projections, Sb1's p orbital along the axis of Vzz holds 0.93 electrons, and the two across it 0.89 each on average; Sb2's p orbital along the axis of Vzz holds 0.96 electrons, and the two across it 0.90 each on average; Sb3's p orbital along the axis of Vzz holds 0.97 electrons, and the two across it 0.89 each on average. These counts move charge from anions to cations, so they compare only between sites with like neighbours, and to about 0.03 electron. In our tests an imbalance of under 0.2 electron followed the gradient poorly.", "The remaining notes are on the crystal's structure and ground state.", "The ground state's band edges weren't searched for again with spin–orbit coupling, so its gap with that may be too wide."]}, "run_times": {"this_property": ["r²SCAN+rVV10 single point with electric field gradients (20 atoms, 56 k-points): 22 s on 16 vCPUs (AMD EPYC).", "r²SCAN+rVV10 single point (20 atoms, 56 k-points): 32 s on 16 vCPUs (AMD EPYC).", "Together these used 14 vCPU-minutes."]}}